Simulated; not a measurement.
{"formula": "La2NiPd3Ga2", "space_group": "P3m1", "property": "surface energy and work function", "of": {"face": "(1 0 -1 1)", "terminations": ["Ga, with La at 0.27 Å beneath it as cut", "La, with Pd at 0.50 Å and Pd at 1.07 Å beneath it as cut"]}, "method": {"name": "r²SCAN on a slab", "program": "dft", "known_error": "In our r²SCAN tests, work functions were 0.2 eV too low on average and up to 0.7 (37 faces of 16 crystals), and five elements' mean surface energies within 21% of measurement; compounds' are untested."}, "notes": ["The slab has no spin, so any moment that Ni would take up at the face is left out.", "The surface stress is rough: in our test on one face of a metal, it went from 0.8 to 1.9 N/m with the mesh and the thickness.", "The cut breaks 15.4 La–Ga (3.39 to 3.54 Å), 11.0 La–Pd (3.10 to 3.14 Å), 8.8 Pd–Ga (2.60 to 2.61 Å), 4.4 Pd–Pd (2.83 Å), 2.2 La–Ni (3.15 Å), 2.2 Ni–Ga (2.55 Å) and 2.2 Ni–Pd (2.74 Å) bonds per nm², for the two new faces together.", "The slab's two sides differ, so its energy and stress are their means, and any pair of numbers is in the order of the terminations.", "The slab is bare and stoichiometric. A learned potential (PET-OMat) chose its cut and starting positions, from which r²SCAN relaxed it, with its middle held. A reconstruction may have been missed, and no other thickness was tried."], "values": {"mean_surface_energy_J_per_m2": 1.26, "work_function_eV": [3.21, 2.8], "mean_tensile_surface_stress_averaged_over_directions_N_per_m": 1.1, "outer_atoms_move_out_from_slab_middle_A": [{"Ga": -0.2}, {"La": -0.24}]}, "structure": {"cell": {"a": 4.367, "c": 9.72}, "sites": [["La", "1a", 0, 0, 0], ["La", "1b", "1/3", "2/3", 0.489], ["Ni", "1a", 0, 0, 0.2942], ["Pd", "1a", 0, 0, 0.6798], ["Pd", "1b", "1/3", "2/3", 0.185], ["Pd", "1b", "1/3", "2/3", 0.8125], ["Ga", "1c", "2/3", "1/3", 0.2562], ["Ga", "1c", "2/3", "1/3", 0.7449]], "relaxed_in": "r²SCAN", "starting_structure": "a calculated one from the Open Quantum Materials Database", "slab": {"atoms": 24, "thickness_A": 10.6, "surface_cell": {"a": 4.37, "b": 10.66, "gamma": 78.2}}}, "ground_state": {"method": "r²SCAN", "program": "dft", "energy_above_hull_meV_per_atom": 46, "magnetic_order": "none"}, "notes_on_the_results": {"notes": ["Another cut of this face gives 1.27 J/m², as the mean of its two sides."]}, "run_times": {"this_property": ["The learned potential PET-OMat, first guess at the structure, which DFT may not use (8 atoms): 13 s on 4 vCPUs (AMD EPYC).", "The learned potential PET-OMat, screening and relaxations of candidate slabs, 3 runs (at most 112 atoms): from 53 s (1 face) to 4.3 min (13 faces) on 16 vCPUs, summing to 6.3 min.", "r²SCAN relaxation in a fixed cell, 6 runs (cell with vacuum): from 20 s (16 atoms, 81 k-points, 5 steps) to 4.7 min (48 atoms, 20 k-points, 5 steps) on 16 vCPUs, summing to 14 min.", "r²SCAN single point, 10 runs: from 11 s (16 atoms, 169 k-points, cell with vacuum) to 2.8 min (48 atoms, 42 k-points, cell with vacuum) on 16 vCPUs, summing to 15 min.", "r²SCAN single point (8 atoms, 1,183 k-points): 66 s on 4 vCPUs (Intel Xeon).", "Together these used 9.5 vCPU-hours.", "These runs were for 6 cuts of its faces together."]}}